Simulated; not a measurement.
{"formula": "LiPrHf2N4", "space_group": "Cmcm", "property": "electric field gradients and quadrupole couplings", "method": {"name": "r²SCAN", "program": "our DFT code", "known_error": "In our tests on 74 crystals, 83 quadrupole couplings of various elements lay typically 10% from the measured ones, and within 25% four times in five, though small ones can be far off."}, "notes": ["The gradients are for atoms at rest. Vzz is the tensor's principal value of largest size. A coupling is the size of eQVzz/h, for the isotope's tabulated quadrupole moment Q (Stone, IAEA, INDC(NDS)-0833, 2021). A site's number counts its element's sites in the structure's order.", "Spin–orbit coupling is left out, which can move the gradients at and beside Hf. In our tests it moved some heavy elements' by next to nothing, and Bi's in Bi₂Se₃ by over half.", "Any hyperfine field from the 4f moments of Pr is left out.", "The remaining notes are on the crystal's structure and ground state.", "Pr is calculated as trivalent, with its 4f electrons held in the core, so their moment and levels are left out. Its PAW file is pslibrary's, regenerated with an added f projector that was set by agreement with VASP.", "The ground state's values with spin–orbit coupling are our DFT code's without it, plus the changes that VASP finds in r²SCAN, since our DFT code can't add it with our PAW files that hold 4f electrons in the core."], "caution": "Some of these results are doubtful; see the notes after them.", "structure": {"cell": {"a": 3.286, "b": 10.758, "c": 11.019}, "sites": [["Li", "4c", 0, 0.1618, 0.25], ["Pr", "4c", 0, 0.8943, 0.25], ["Hf", "8f", 0, 0.3658, 0.5578], ["N", "4a", 0, 0, 0], ["N", "4c", 0, 0.565, 0.25], ["N", "8f", 0, 0.2614, 0.1088]], "relaxed_in": "r²SCAN", "starting_structure": "a calculated one from the Alexandria database"}, "values": {"sites": {"Li": {"Vzz_1e21_V_per_m2": 0.036, "asymmetry": 0.86, "isotope": "7Li", "quadrupole_coupling_size_MHz": 0.035, "highest_NQR_line_MHz": 0.02}, "Pr": {"Vzz_1e21_V_per_m2": null}, "Hf": {"Vzz_1e21_V_per_m2": -10.1, "asymmetry": 0.81, "isotope": "177Hf", "quadrupole_coupling_size_MHz": 824, "highest_NQR_line_MHz": 164}, "N1": {"Vzz_1e21_V_per_m2": -2.17, "asymmetry": 0.62, "Vzz_axis": "at 46° to its shortest bond (to Hf)", "isotope": "14N", "quadrupole_coupling_size_MHz": 1.07, "highest_NQR_line_MHz": 0.973}, "N2": {"Vzz_1e21_V_per_m2": 1.53, "asymmetry": 0.36, "Vzz_axis": "along b", "isotope": "14N", "quadrupole_coupling_size_MHz": 0.757, "highest_NQR_line_MHz": 0.635}, "N3": {"Vzz_1e21_V_per_m2": -1.89, "asymmetry": 0.6, "Vzz_axis": "towards a neighbouring Li", "isotope": "14N", "quadrupole_coupling_size_MHz": 0.933, "highest_NQR_line_MHz": 0.839}}}, "ground_state": {"method": "r²SCAN", "program": "our DFT code", "energy_above_hull_meV_per_atom": 0, "magnetic_order_without_4f_moments": "none"}, "notes_on_the_results": {"notes": ["In 10²¹ V/m², Vzz comes out as +10.7 (asymmetry 0.36) at Pr. That isn't given as a value, since the 4f electrons are frozen as a round shell, which leaves out their own gradient.", "By Löwdin's projections, N1's p orbital along the axis of Vzz holds 1.48 electrons, and the two across it 1.40 each on average; N2's p orbital along the axis of Vzz holds 1.41 electrons, and the two across it 1.49 each on average; N3's p orbital along the axis of Vzz holds 1.51 electrons, and the two across it 1.42 each on average. These counts move charge from anions to cations, so they compare only between sites with like neighbours, and to about 0.03 electron. In our tests an imbalance of under 0.2 electron followed the gradient poorly.", "Where the asymmetry is near 1, Vzz's sign and axis say little.", "The remaining notes are on the crystal's structure and ground state.", "In r²SCAN, a gap as narrow as this crystal's is often half the real one, or less."]}, "run_times": {"this_property": ["Our DFT code, r²SCAN single point with electric field gradients (16 atoms, 192 k-points): 31 s on 4 vCPUs (Intel Xeon).", "Our DFT code, r²SCAN single point (16 atoms, 192 k-points): 45 s on 4 vCPUs (Intel Xeon).", "Together these used 5.1 vCPU-minutes."]}}